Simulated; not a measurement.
{"formula": "V2MnRh9", "space_group": "P4/mmm", "property": "plasma frequency and Fermi velocity", "method": {"name": "r²SCAN", "program": "The DFT code and BoltzTraP2 26.3.1", "known_error": "In our tests on 28 metals, its plasma frequencies missed the measured ones by 13% in the median and were mostly too high, most of all in the magnets Fe and FeSn, at 1.7 and 2.6 times the measured."}, "notes": ["BoltzTraP2 interpolated the bands from 2825 irreducible k-points. The sums over the Fermi surface are at 300 K, without spin–orbit coupling. The plasma frequency is Drude's, unscreened. All electrons are taken to have one mean free path λ, which isn't calculated. Correlations that make electrons heavier are left out.", "These are the figures of the magnetic order that is given, and can change much with that order.", "The remaining notes are on the crystal's structure and ground state.", "r²SCAN can give a metal moments that are too large, or that the real one lacks, and can choose the wrong order."], "caution": "The crystal's structure or ground state is in some doubt; see the notes after the results.", "structure": {"cell": {"a": 3.784, "c": 11.354}, "sites": [["V", "2g", 0, 0, 0.3298], ["Mn", "1a", 0, 0, 0], ["Rh", "1c", 0.5, 0.5, 0], ["Rh", "2e", 0, 0.5, 0.5], ["Rh", "2h", 0.5, 0.5, 0.3358], ["Rh", "4i", 0, 0.5, 0.1726]], "relaxed_in": "r²SCAN", "starting_structure": "a calculated one from the Alexandria database"}, "values": {"plasma_frequency_eV": 4.59, "rms_fermi_velocity_1e5_m_per_s": 3.79, "resistivity_times_mean_free_path_1e-16_ohm_m2": 10.1, "lowest_plasma_frequency_eV": 3.53, "highest_plasma_frequency_eV": 5.04, "resistivity_times_mean_free_path_along_best_axis_1e-16_ohm_m2": 8.37, "resistivity_times_mean_free_path_along_worst_axis_1e-16_ohm_m2": 16.9}, "ground_state": {"method": "r²SCAN", "program": "dft", "energy_above_hull_meV_per_atom": 0, "magnetic_order": "antiferromagnetic", "kind_of_order_is_decided_in_this_method": false}, "notes_on_the_results": {"notes": ["The plasma frequency is 5.04 eV in the ab plane and 3.53 along c, with a root mean square of 4.59. On their own k-mesh, these sums have 0.76 states per eV and atom at the Fermi level.", "The resistivity times λ is 8.37 × 10⁻¹⁶ Ω m² in the ab plane and 16.9 along c, with a harmonic mean of 10.1.", "The remaining notes are on the crystal's structure and ground state.", "The magnetic order is undecided, since the lowest states are too close to rank with confidence."]}, "run_times": {"this_property": ["r²SCAN single point with band energies, 36 runs (24 atoms, 324 k-points, spin-polarised): from 45 s (bands at 180 k-points) to 3.0 min (bands at 202 k-points) on 16 vCPUs, summing to 57 min.", "BoltzTraP2, band interpolation and Boltzmann transport, 6 runs (24 atoms, 58 bands): from 8 s (42 irreducible k-points) to 92 s (2,825 irreducible k-points) on 4 vCPUs, summing to 2.9 min.", "Together these used 15 vCPU-hours."]}}